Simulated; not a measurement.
{"formula": "Ba2PdZrO6", "space_group": "Fm-3m", "property": "lattice thermal conductivity", "of": {"temperature_K": 300}, "method": {"name": "the phonons' Boltzmann equation with three-phonon, four-phonon and isotope scattering, and wave-like tunnelling between branches, on forces from r²SCAN", "program": "The DFT code, phono3py 4.13 and FourPhonon 1.3, with our own scripts for the force constants", "known_error": "In our test of r²SCAN near 300 K on 44 crystals that are bonded in three dimensions, it lay typically 13% above single crystals' measured values and 50% above polycrystals', and one in ten was off by a factor of 2."}, "notes": ["The crystal is taken as perfectly ordered, and any mixing of its elements on one kind of site, as in a solid solution, would usually lower the conductivity, and greatly if their masses differ widely.", "The conductivity is a mean over directions, for the perfect lattice as it is at 0 K, whether or not that survives to this temperature.", "The force constants were fitted to the forces in 52 randomly displaced supercells, with Born charges found by perturbation theory with r²SCAN.", "The strongest bonds set the cubic forces' share, which says little of a loosely held atom.", "The carriers' medians are weighted by the heat that each mode carries, and that of the free path needn't be the product of the other two. These medians follow whichever modes still carry the heat, so more scattering can raise them.", "Branches are counted from the lowest at each wavevector.", "The phonons' mesh has 729 wavevectors, and a listed mode's share of the heat is that of all its equivalent wavevectors together. The modes nearest Γ also stand for the longer waves that the mesh misses, so their shares, and those of the lowest frequencies, depend on the mesh.", "Tunnelling between branches is in the conductivity, and is left out of the shares of the heat and of the medians.", "Wavevectors q are in the reciprocal axes of the conventional cell.", "The remaining notes are on the crystal's structure and ground state.", "In our tests on compounds of Rh, Ir, Pd, Pt or Au with oxygen or a halogen, the gap in r²SCAN was typically 30 to 50% narrower than HSE06's, which may itself be too wide."], "values": {"conductivity_W_per_m_K": 8.8, "isotopically_pure_conductivity_W_per_m_K": 8.9, "conductivity_in_100_nm_grains_W_per_m_K": 5.6, "frequency_below_which_heat_is_carried_in_100_nm_grains_cm-1": {"50%": 122, "90%": 307}, "percent_of_heat_by_the_lowest_three_branches_in_100_nm_grains": 45, "lattice_thermal_diffusivity_mm2_per_s": 3.6, "isochoric_heat_capacity_MJ_per_m3_K": 2.46, "heat_carriers": {"median_free_path_nm": 51, "median_speed_km_per_s": 3.2, "median_lifetime_ps": 12, "percent_of_heat_capacity_that_carries_half_the_heat": 0.84}, "frequency_below_which_heat_is_carried_cm-1": {"50%": 74, "90%": 239}, "percent_of_heat_by_frequency_cm-1": {"0 to 50": 33, "50 to 100": 31, "100 to 150": 6, "150 to 200": 15, "200 to 250": 6, "250 to 300": 2, "300 to 350": 3, "over 350": 3}, "percent_of_heat_by_branch": {"1": 19, "2": 19, "3": 26, "4": 2, "5": 1, "6": 2, "7 to 30": 32}, "modes_that_carry_the_most_heat": [{"branch": 3, "at": "q = (1/9, 1/9, 1/9)", "equivalent_wavevectors": 8, "frequency_cm-1": 49, "speed_km_per_s": 6.0, "lifetime_ps": 43, "percent_of_heat": 11.2}, {"branch": 1, "at": "q = (1/9, 1/9, 1/9)", "equivalent_wavevectors": 8, "frequency_cm-1": 30, "speed_km_per_s": 3.7, "lifetime_ps": 63, "percent_of_heat": 6.0}, {"branch": 2, "at": "q = (1/9, 1/9, 1/9)", "equivalent_wavevectors": 8, "frequency_cm-1": 30, "speed_km_per_s": 3.7, "lifetime_ps": 63, "percent_of_heat": 6.0}, {"branch": 3, "at": "q = (2/9, 0, 0)", "equivalent_wavevectors": 6, "frequency_cm-1": 59, "speed_km_per_s": 6.2, "lifetime_ps": 26, "percent_of_heat": 4.9}, {"branch": 3, "at": "q = (1/3, 1/9, 1/9)", "equivalent_wavevectors": 24, "frequency_cm-1": 91, "speed_km_per_s": 4.9, "lifetime_ps": 12, "percent_of_heat": 4.2}, {"branch": 3, "at": "q = (2/9, 2/9, 0)", "equivalent_wavevectors": 12, "frequency_cm-1": 78, "speed_km_per_s": 5.4, "lifetime_ps": 15, "percent_of_heat": 3.7}, {"branch": 1, "at": "q = (1/3, 1/9, 1/9)", "equivalent_wavevectors": 24, "frequency_cm-1": 52, "speed_km_per_s": 3.1, "lifetime_ps": 21, "percent_of_heat": 3.0}, {"branch": 2, "at": "q = (1/3, 1/9, 1/9)", "equivalent_wavevectors": 24, "frequency_cm-1": 53, "speed_km_per_s": 3.0, "lifetime_ps": 20, "percent_of_heat": 2.8}], "heat_capacity_weighted_anharmonic_linewidth_percent_of_frequency": 1.6, "cubic_forces_at_classical_thermal_displacements_percent_of_harmonic": 15, "four_phonon_percent_of_heat_carrying_phonons_scattering": 6, "tunnelling_percent_of_conductivity": 4}, "structure": {"cell": {"a": 8.191}, "sites": [["Ba", "8c", 0.25, 0.25, 0.25], ["Pd", "4a", 0, 0, 0], ["Zr", "4b", 0.5, 0.5, 0.5], ["O", "24e", 0.2458, 0, 0]], "relaxed_in": "r²SCAN", "starting_structure": "a calculated one from the Alexandria database"}, "ground_state": {"method": "r²SCAN", "program": "dft", "energy_above_hull_meV_per_atom": 9, "magnetic_order": "none"}, "notes_on_the_results": {"notes": ["The conductivity would be 6% higher without four-phonon scattering, and unchanged in the relaxation-time approximation.", "Our own correction for the longest sound waves, which phono3py's mesh samples poorly, gives 15% of the conductivity.", "The grains' walls are taken to scatter every phonon. The conductivity in grains includes 0.38 W/(m K) of tunnelling, which was calculated again with the walls' scattering added to the modes' widths.", "Tunnelling isn't calculated again for the mean values without four-phonon scattering and with one isotope of each element, but is held at 0.38 W/(m K).", "By the fitted force constants, the lowest optical mode at Γ is 121 cm⁻¹, with 100% of its kinetic energy on Ba; and the lowest mode of the waves that double the cell, at L, is 91 cm⁻¹, moving the atoms mostly across the wavevector, with 86% of its kinetic energy on Ba and 12% on Zr. A mode can be low because its atoms are heavy, so these shares needn't show which atom is held most loosely.", "A separate calculation of its harmonic spectrum, by frozen waves, found no imaginary mode at its own wavevectors."]}, "run_times": {"this_property": ["Drawing of randomly displaced supercells: 1 s on 4 vCPUs (AMD EPYC).", "r²SCAN single point, 30 runs: from 5 s (50 atoms, 2×2×2 k-mesh) to 14 s (50 atoms, 12 k-points) on 16 vCPUs (AMD EPYC), summing to 4.9 min.", "r²SCAN single point, 26 runs: from 14 s (30 atoms, 12 k-points) to 25 s (40 atoms, 12 k-points) on 4 vCPUs (AMD EPYC), summing to 7.9 min.", "r²SCAN DFPT permittivity and Born charges with their ground state (10 atoms, 6×6×6 k-mesh, further k-points of its own for the field's response): 23 s on 16 vCPUs (AMD EPYC).", "phono3py and FourPhonon, phonon Boltzmann transport with three-phonon scattering and randomly sampled four-phonon processes, after a fit of force constants to given forces (10 atoms, 729 three-phonon q-points): 44 s on 16 vCPUs (Intel Xeon).", "Together these used 2.1 vCPU-hours."]}}